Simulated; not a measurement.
{"formula": "CuSb2F8", "space_group": "C2/m", "property": "Bader charges", "method": {"name": "r²SCAN+U+rVV10 (U = 3 eV on Cu), with Bader's analysis of the density", "program": "our DFT code", "known_error": "In our tests on over 100 crystals, our DFT code's and VASP's mean charges of an element differed by 0.01 e in the median, and by about 0.3 e at most, in perchlorates, where our DFT code's match a calculation with all the electrons."}, "notes": ["A Bader charge is not an oxidation state: in a salt it's usually smaller, and in an alloy it also counts how the atoms share the space.", "Our own script averages the atoms' charges, and gives any maximum of the density on a bond between two like atoms of a non-metal or metalloid to those atoms.", "The values leave out spin–orbit coupling.", "The remaining notes are on the crystal's structure and ground state.", "In our tests on five chlorides and bromides, the gap in r²SCAN with a U was up to 1.5 eV too narrow. We have tested no fluoride, whose gap may be several eV too narrow.", "r²SCAN+U+rVV10 can choose the wrong magnetic order, or give one to a crystal that really has none."], "structure": {"cell": {"a": 9.624, "b": 7.511, "c": 4.762, "beta": 106.76}, "sites": [["Cu", "2a", 0, 0, 0], ["Sb", "4i", 0.3002, 0, 0.573], ["F", "4i", 0.1164, 0, 0.7554], ["F", "4i", 0.3885, 0, 0.241], ["F", "8j", 0.1552, 0.1685, 0.2985]], "relaxed_in": "r²SCAN+U+rVV10 (U = 3 eV on Cu)", "starting_structure": "a calculated one from the Alexandria database"}, "values": {"mean_charges_e": {"Cu": 1.46, "Sb": 2.29, "F": -0.75}, "mean_basin_volumes_Å3": {"Cu": 9.7, "Sb": 17.0, "F": 15.1}}, "ground_state": {"method": "r²SCAN+U+rVV10", "program": "our DFT code", "energy_above_hull_meV_per_atom": 72, "magnetic_order": "antiferromagnetic"}, "run_times": {"this_property": ["Our DFT code, r²SCAN+U+rVV10 single point with Bader charges (22 atoms, 128 k-points, spin-polarised): 40 s on 16 vCPUs (AMD EPYC)."]}}